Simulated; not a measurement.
{"formula": "Mn5AuS8", "space_group": "F-43m", "property": "orbital make-up of the electronic states", "method": {"name": "r²SCAN, with Löwdin's projections of the states", "program": "our DFT code", "known_error": "In our tests on 61 crystals, our DFT code and VASP agreed within 0.05 eV on a centre and 1 point on a share nine times in ten, but another choice of orbitals often changes a share by 10 to 60% of itself, and typically moves a centre by 0.1 eV, or by 0.3 for an early metal's d and 0.7 for a metal's p."}, "notes": ["Our DFT code projects the states on free atoms' orbitals, made orthogonal by Löwdin's method, and our own script averages over energy, so counts and shares are approximate.", "A shell's centre is the mean energy of the middle 80% of its filled states, over all its element's atoms, and its marks are the means around their 10% and 90% points. Its count includes its share of the bonds, so a formally empty shell has one too.", "Energies are from the Fermi level, and states are counted down to −12 eV, or −17 for S 3p. A shell may have gaps between its marks, so its centre is a mean and needn't be a level. Weight in a distant band can pull a mark far out, and the centre too.", "Densities of states are of both spins, and are converged to about 5%, except beside narrow peaks and in dips. Those at the Fermi level are averaged over about 0.1 eV, so beside a steep edge they take in its tail.", "The rest of the states lies in shells that aren't named, such as most elements' outer s, or in no orbital, as between the atoms. Most metals' empty p shells aren't projected on, so their neighbours' counts and shares take in part of that weight.", "These states are calculated without spin–orbit coupling, which would split Au 5d.", "The remaining notes are on the crystal's structure and ground state.", "Without a U, r²SCAN can turn an insulating sulfide or selenide with moments into a metal, as r²SCAN did GaV₄S₈ in our tests, though most such metals had no gap in HSE06 either.", "r²SCAN can give a metal moments that are too large, or that the real one lacks, and can choose the wrong order.", "r²SCAN's large moments on Mn made several metals' volumes over 5% too large in our tests."], "caution": "The crystal's structure or ground state is in some doubt; see the notes after the results.", "values": {"filled_shells": {"Mn 3d": {"electrons_per_atom": 5.3, "centre_eV": -3.45, "lower_mark_eV": -5.1, "upper_mark_eV": -1.4}, "Au 5d": {"electrons_per_atom": 9.4, "centre_eV": -4.2, "lower_mark_eV": -5.9, "upper_mark_eV": -1.7}, "S 3p": {"electrons_per_atom": 4.8, "centre_eV": -3.75, "lower_mark_eV": -5.9, "upper_mark_eV": -1.3}}, "states_at_the_fermi_level_per_eV_per_atom": 0.45, "mean_states_per_eV_per_atom_in_ranges_from_the_fermi_level": {"−1.5 to 0 eV": 0.44, "−0.3 to 0 eV": 0.36, "0 to 0.3 eV": 0.5, "0 to 1.5 eV": 0.4}, "shares_at_the_fermi_level_percent": {"S 3p": 54, "Mn 3d": 36, "Au 5d": 3, "the rest": 6}, "states_at_the_fermi_level_per_eV_per_atom_of_its_element": {"Mn 3d": 0.46, "Au 5d": 0.22, "S 3p": 0.43}}, "structure": {"cell": {"a": 10.16}, "sites": [["Mn", "4a", 0, 0, 0], ["Mn", "16e", 0.6257, 0.6257, 0.6257], ["Au", "4c", 0.25, 0.25, 0.25], ["S", "16e", 0.3875, 0.3875, 0.3875], ["S", "16e", 0.8656, 0.8656, 0.8656]], "relaxed_in": "r²SCAN", "starting_structure": "a calculated one from the Alexandria database"}, "ground_state": {"method": "r²SCAN", "program": "our DFT code", "energy_above_hull_meV_per_atom": 34, "magnetic_order": "ferrimagnetic"}, "notes_on_the_results": {"notes": ["Within 1.5 eV of the Fermi level the density of states, per eV and atom and averaged over about 0.1 eV, is highest (0.96) at −1.30 eV. It stays above half of that from −1.58 to −1.07 eV, which reaches beyond those 1.5 eV. Within 1.5 eV of the Fermi level it is lowest (0.19) at −0.75 eV.", "The remaining notes are on the crystal's structure and ground state.", "The Mn ions lie on a symmetry axis and, by a rough count from the net moment, may have their d level partly filled, and no run started from a Jahn–Teller distortion that alternates from ion to ion. So r²SCAN could have missed a gap that needs such a distortion, or an order of the orbitals or charges."]}, "run_times": {"this_property": ["Our DFT code, r²SCAN single point with density of states (14 atoms, 6×6×6 k-mesh, 11×11×11 k-mesh for the density of states, spin-polarised): 50 s on 16 vCPUs (AMD EPYC)."]}}